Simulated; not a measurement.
{"formula": "BaScBS4", "space_group": "P2_1/m", "property": "orbital make-up of the electronic states", "method": {"name": "r²SCAN, with Löwdin's projections of the states", "program": "our DFT code", "known_error": "In our tests on 61 crystals, our DFT code and VASP agreed within 0.05 eV on a centre and 1 point on a share nine times in ten, but another choice of orbitals often changes a share by 10 to 60% of itself, and typically moves a centre by 0.1 eV, or by 0.3 for an early metal's d and 0.7 for a metal's p."}, "notes": ["Our DFT code projects the states on free atoms' orbitals, made orthogonal by Löwdin's method, and our own script averages over energy, so counts and shares are approximate.", "A shell's centre is the mean energy of the middle 80% of its filled states, over all its element's atoms, and its marks are the means around their 10% and 90% points. Its count includes its share of the bonds, so a formally empty shell has one too.", "Energies are from the valence-band top, and states are counted down to −17 eV. A shell may have gaps between its marks, so its centre is a mean and needn't be a level. Weight in a distant band can pull a mark far out, and the centre too.", "The shares of the highest filled and the lowest empty state are means over any states that are degenerate with them. Those within 0.3 eV can differ, since a flatter band nearby can outweigh that state.", "The rest of the states lies in shells that aren't named, such as most elements' outer s, or in no orbital, as between the atoms. Most metals' empty p shells aren't projected on, so their neighbours' counts and shares take in part of that weight.", "The empty d shell of Ba is projected on for the shares, and not for the counts.", "The d shells of Ba and Sc are wide enough to take in part of the neighbours' states, so their weight in the filled states can be too high.", "These states are calculated without spin–orbit coupling, which would split Ba 5p.", "The remaining notes are on the crystal's structure and ground state.", "The gap in r²SCAN is typically 20 to 30% too narrow, by our tests."], "structure": {"cell": {"a": 5.956, "b": 6.379, "c": 8.199, "beta": 108.58}, "sites": [["Ba", "2e", 0.231, 0.25, 0.4304], ["Sc", "2e", 0.2708, 0.25, 0.9481], ["B", "2e", 0.7139, 0.25, 0.8279], ["S", "2e", 0.8978, 0.25, 0.6677], ["S", "2e", 0.9214, 0.25, 0.0593], ["S", "4f", 0.4953, 0.5096, 0.2091]], "relaxed_in": "r²SCAN", "starting_structure": "a calculated one from the Alexandria database"}, "values": {"filled_shells": {"Ba 5p": {"electrons_per_atom": 6.0, "centre_eV": -12.85, "lower_mark_eV": -13.6, "upper_mark_eV": -11.9}, "Sc 3d": {"electrons_per_atom": 1.5, "centre_eV": null, "lower_mark_eV": null, "upper_mark_eV": -1.2}, "B 2p": {"electrons_per_atom": 2.3, "centre_eV": null, "lower_mark_eV": null, "upper_mark_eV": -3.2}, "S 3p": {"electrons_per_atom": 4.8, "centre_eV": -2.74, "lower_mark_eV": -5.5, "upper_mark_eV": -1.1}}, "shares_within_0.3_eV_of_the_valence_band_top_percent": {"S 3p": 94, "Sc 3d": 2, "Ba 5d": 2, "the rest": 2}, "shares_within_0.3_eV_of_the_conduction_band_bottom_percent": {"Sc 3d": 74, "Ba 5d": 9, "S 3p": 7, "B 2p": 1, "the rest": 9}, "shares_of_the_highest_filled_state_percent": {"S 3p": 97, "Sc 3d": 2, "B 2p": 1, "the rest": 1}, "shares_of_the_lowest_empty_state_percent": {"Sc 3d": 68, "Ba 5d": 15, "S 3p": 7, "the rest": 11}}, "ground_state": {"method": "r²SCAN", "program": "our DFT code", "energy_above_hull_meV_per_atom": 73, "magnetic_order": "none"}, "notes_on_the_results": {"notes": ["Part of Sc 3d lies far down, among the s bands, which pull its lower mark down to −9.5 eV, and can pull its centre too, which comes out at −2.88 eV, so neither is given as a value.", "Part of B 2p lies far down, among the s bands, which pull its lower mark down to −13.1 eV, and can pull its centre too, which comes out at −7.33 eV, so neither is given as a value.", "The highest energy at which Ba 5p holds most of the states is −12.70 eV, with no empty range between that and the next filled states."]}, "run_times": {"this_property": ["Our DFT code, r²SCAN single point with density of states, 2 runs (14 atoms, 80 k-points, 630-point k-mesh for the density of states): 25 to 29 s each on 16 vCPUs (AMD EPYC).", "Of these, the runs added for the analysis of the shells (methods run: r²SCAN) used 7.7 vCPU-minutes.", "Of these, the runs added for the analysis of the band edges (methods run: r²SCAN) used 6.7 vCPU-minutes.", "A calculation may also rest on runs that weren't added for it."]}}